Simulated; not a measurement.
{"formula": "CuP2", "space_group": "P2_1/c", "property": "electronic permittivity and Born charges", "method": {"name": "HSE06 perturbation theory, with the ions held, on the structure from r²SCAN", "program": "dft", "known_error": "In our tests of HSE06 on 19 crystals without moments, the electronic permittivity was typically 2% from the measured one, and at worst 35% too low."}, "notes": ["The structure's stability wasn't tested in HSE06."], "caution": "Some of these results are doubtful; see the notes after them.", "structure": {"cell": {"a": 5.769, "b": 4.792, "c": 7.507, "beta": 112.52}, "sites": [["Cu", "4e", 0.1459, 0.0399, 0.42], ["P", "4e", 0.2448, 0.7202, 0.6996], ["P", "4e", 0.4072, 0.1164, 0.0807]], "relaxed_in": "r²SCAN", "starting_structure": "a measured one from the Crystallography Open Database"}, "values": {"electronic_permittivity": null, "refractive_index": null, "principal_refractive_indices": null, "birefringence": null, "reflectance_below_the_gap": null, "electronic_polarisability_Å3_per_formula_unit": null, "electronic_permittivity_tensor": null, "born_charges_e": null}, "measured": ["The measured electronic permittivity is 10.5 ± 1, at room temperature, by spectroscopic ellipsometry, on a polycrystalline film (Crovetto et al., Journal of the American Chemical Society, 2022)."], "ground_state": {"method": "r²SCAN", "program": "dft", "energy_above_hull_meV_per_atom": 0, "magnetic_order": "none"}, "notes_on_the_results": {"notes": ["The numbers that follow are only as calculated, and are too unsure to count as results. The response to a field didn't converge with the k-points of our usual mesh, and no finer one was run.", "Electronic permittivity ε∞, with the ions held: 11.76 along b, and from 10.90 to 11.20 in the plane of a and c, with a mean of 11.29. Well below the gap and above the vibrations, the mean gives a refractive index of 3.360, and the birefringence is 0.127.", "Born charges in e, as means over directions: Cu +0.21 (principal values −0.13, +0.23 and +0.52), P1 −0.62 (principal values −0.97, −0.75 and −0.15), P2 +0.42 (principal values −0.08, +0.32 and +1.00).", "Where the gap without exact exchange is narrow or closed, as it is here, HSE06's electronic permittivity can be far off.", "The remaining notes are on the crystal's structure and ground state.", "At its size, the gap in r²SCAN is typically 20 to 40% too narrow, by our tests, and can be under half the real one."]}, "run_times": {"this_property": ["HSE06 single point (12 atoms, 40 k-points): 1.9 min on 16 vCPUs (AMD EPYC).", "HSE06 DFPT permittivity and Born charges with their ground state (12 atoms, 40 k-points): 11 min on 16 vCPUs (AMD EPYC).", "Together these used 3.5 vCPU-hours."]}}